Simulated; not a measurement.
{"formula": "La4CoSb", "space_group": "P2_1/m", "property": "plasma frequency and Fermi velocity", "method": {"name": "r²SCAN", "program": "The DFT code and BoltzTraP2 26.3.1", "known_error": "In our tests on 28 metals, its plasma frequencies missed the measured ones by 13% in the median and were mostly too high, most of all in the magnets Fe and FeSn, at 1.7 and 2.6 times the measured."}, "notes": ["BoltzTraP2 interpolated the bands from 1178 irreducible k-points. The sums over the Fermi surface are at 300 K, without spin–orbit coupling. The plasma frequency is Drude's, unscreened. All electrons are taken to have one mean free path λ, which isn't calculated. Correlations that make electrons heavier are left out.", "These are the figures of the magnetic order that is given, and can change much with that order.", "The remaining notes are on the crystal's structure and ground state.", "r²SCAN puts the magnetic metals Cr, Fe and Co too low in energy beside many of their compounds, so one that has been made can seem unstable, most of all where that element is among its competing phases."], "caution": "The crystal's structure or ground state is in some doubt; see the notes after the results.", "structure": {"cell": {"a": 6.36, "b": 7.049, "c": 8.452, "beta": 97.88}, "sites": [["La", "2e", 0.0712, 0.25, 0.0574], ["La", "2e", 0.8332, 0.25, 0.611], ["La", "4f", 0.4081, 0.4983, 0.7884], ["Co", "2e", 0.6446, 0.25, 0.9286], ["Sb", "2e", 0.2784, 0.25, 0.4419]], "relaxed_in": "r²SCAN", "starting_structure": "a calculated one from the Alexandria database"}, "values": {"plasma_frequency_eV": 1.68, "rms_fermi_velocity_1e5_m_per_s": 2.28, "resistivity_times_mean_free_path_1e-16_ohm_m2": 41.8, "lowest_plasma_frequency_eV": 1.23, "highest_plasma_frequency_eV": 2.02, "resistivity_times_mean_free_path_along_best_axis_1e-16_ohm_m2": 29.9, "resistivity_times_mean_free_path_along_worst_axis_1e-16_ohm_m2": 73.1}, "ground_state": {"method": "r²SCAN", "program": "dft", "energy_above_hull_meV_per_atom": 79, "magnetic_order": "antiferromagnetic"}, "notes_on_the_results": {"notes": ["The plasma frequency is 2.02 eV along b, 1.71 at 4° from a and 1.23 at 4° from the normal to the ab plane, with a root mean square of 1.68. On their own k-mesh, these sums have 0.65 states per eV and atom at the Fermi level.", "The resistivity times λ is 29.9 × 10⁻¹⁶ Ω m² along b, 40.5 at 3° from a and 73.1 at 3° from the normal to the ab plane, with a harmonic mean of 41.8.", "The remaining notes are on the crystal's structure and ground state.", "Only some starts reach its moments, and DFT often gives such a metal moments that the real one lacks, so this one's may not be real."]}, "run_times": {"this_property": ["r²SCAN single point with band energies, 8 runs (12 atoms, 240 k-points, spin-polarised): from 95 s (bands at 66 k-points) to 5.8 min (bands at 436 k-points) on 16 vCPUs, summing to 24 min.", "BoltzTraP2, band interpolation and Boltzmann transport, 4 runs (12 atoms, 14 bands): from 3 s (66 irreducible k-points) to 8 s (1,178 irreducible k-points) on 4 vCPUs (Intel Xeon), summing to 18 s.", "Together these used 6.5 vCPU-hours."]}}